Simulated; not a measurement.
{"formula": "Ag2In2GeSe6", "space_group": "Cc", "property": "relaxed structure and ground state", "method": {"name": "rVV10", "program": "VASP 6.6.1", "in_general": "The crystal is relaxed with density functional theory in VASP, a plane-wave PAW code, using rVV10, a nonlocal van der Waals functional, with spin. DFT starts from a learned potential's guess (PET-MAD or PET-OMat) where that lies near the starting structure, and from the starting structure too where the guess goes far. A few collinear magnetic orders are tried wherever a moment survives, and the relaxation keeps the starting symmetry unless such an order lowers it. All this is at 0 K, for perfectly ordered crystals, without zero-point energy, spin–orbit coupling or a Hubbard U. VASP gives the energies, forces and stresses, and our own optimiser moves the atoms and the cell, with the stress corrected for the finite cutoff."}, "values": {"volume_Å3_per_atom": 27.47, "density_g_per_cm3": 5.45, "formation_energy_eV_per_atom": -0.314, "band_gap_eV": 0.15, "least_direct_gap_eV": 0.15, "magnetic_order": "none"}, "structure": {"cell": {"a": 12.978, "b": 7.665, "c": 12.928, "beta": 109.98}, "sites": [["Ag", "4a", 0, 0.0888, 0], ["Ag", "4a", 0.2089, 0.2895, 0.6742], ["In", "4a", 0.0256, 0.4026, 0.3144], ["In", "4a", 0.3394, 0.0631, 0.0105], ["Ge", "4a", 0.276, 0.2376, 0.2523], ["Se", "4a", 0.0159, 0.2616, 0.5002], ["Se", "4a", 0.1927, 0.0062, 0.8079], ["Se", "4a", 0.1946, 0.2694, 0.0572], ["Se", "4a", 0.2353, 0.4858, 0.3453], ["Se", "4a", 0.3945, 0.2368, 0.6239], ["Se", "4a", 0.4701, 0.2449, 0.2946]], "relaxed_in": "rVV10", "starting_structure": "a measured one from the Crystallography Open Database", "before_relaxation": {"space_group": "Cc", "cell": {"a": 12.692, "b": 7.492, "c": 12.644, "beta": 109.5}, "sites": [["Ag", "4a", 0, 0.089, 0], ["Ag", "4a", 0.2027, 0.2947, 0.6597], ["In", "4a", 0.0205, 0.408, 0.3071], ["In", "4a", 0.3399, 0.0632, 0.0055], ["Ge", "4a", 0.2725, 0.2355, 0.2483], ["Se", "4a", 0.0091, 0.2639, 0.4894], ["Se", "4a", 0.1941, 0.0089, 0.8058], ["Se", "4a", 0.1966, 0.2661, 0.0553], ["Se", "4a", 0.2254, 0.4864, 0.3328], ["Se", "4a", 0.3925, 0.23, 0.62], ["Se", "4a", 0.4647, 0.2465, 0.294]]}}, "measured": ["Measured at an unlisted temperature: a = 12.692 Å, b = 7.492 Å, c = 12.644 Å and β = 109.50° (Krykhovets et al., Journal of Alloys and Compounds, 1999; COD 1509808). The relaxed volume is 6.6% larger. In the measured cell, the relaxed fractional coordinates put every atom within 0.12 Å of its measured place."], "notes_on_the_results": {"notes": ["Relaxed Ag₂In₂GeSe₆: space group Cc, 22 atoms in the primitive cell, 27.47 Å³ per atom, 5.45 g/cm³", "Neighbours: Ag1 has 5 Se (4 at 2.69 to 2.85 and 1 at 3.38 Å) [distorted AgSe₅ trigonal bipyramid; 1 more Se at 3.98 Å]. Ag2 has 4 Se (2 at 2.73, 1 at 2.74 and 1 at 2.83 Å) [AgSe₄, with angles of 90 to 123°]. In1 and In2 have 4 Se at 2.68 to 2.71 Å [InSe₄, with angles of 90 to 121°]. Ge has 4 Se (3 at 2.39 and 1 at 2.40 Å) [GeSe₄ tetrahedron, angles 105 to 120°]. Se1 and Se5 have 2 In at 2.68 to 2.70 Å and 2 Ag at 2.69 to 2.78 Å. Se2, Se3 and Se6 have 1 Ge at 2.39 Å, 1 In at 2.68 to 2.71 Å and 1 Ag at 2.75 to 2.85 Å. Se4 has 1 Ge at 2.40 Å, 1 In at 2.69 Å and 2 Ag at 2.73 and 3.38 Å. The shortest In–Ge distance is 3.74 Å and Ag–Ge 3.76 Å.", "Formation energy: −0.314 eV per atom, from fcc Ag (space group Fm-3m), fcc In (space group Fm-3m, not its usual form), Ge (space group Fd-3m) and trigonal Se (space group P3_121).", "Magnetism: no moments survive from a start with parallel spins.", "Band gap (rVV10): 0.15 eV, direct, at Γ."]}, "run_times": {"this_calculation": ["The learned potential PET-MAD, first guess at the structure, which DFT may not use (22 atoms): 12 s on 4 vCPUs (Intel Xeon).", "VASP, rVV10 single point, 2 runs (22 atoms): 3.0 min (15 k-points, spin-polarised, light settings) and 6.0 min (32 k-points) on 32 vCPUs (AMD EPYC).", "The learned potential PET-OMat, finite-difference Hessian to precondition DFT's relaxation (22 atoms): 14 s on 4 vCPUs (AMD EPYC).", "VASP, rVV10 relaxation (22 atoms, 18 k-points, 4 steps): 14 min on 32 vCPUs (AMD EPYC).", "VASP, rVV10 single point with band energies (22 atoms, 32 k-points, bands at 82 k-points): 15 min on 32 vCPUs (Intel Xeon).", "Together these used 20 vCPU-hours."]}}